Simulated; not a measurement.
{"formula": "Bi2AsS2", "space_group": "C2/m", "property": "point defect", "of": {"defect": "interstitial H"}, "method": {"name": "r²SCAN+rVV10 supercell at one k-point, searched from several starting structures in PBEsol, corrected for its size, and set against HSE06's band edges", "program": "VASP 6.6.1, with our DFT code for the band edges and the permittivity, and pydefect 0.10.1 for the correction", "known_error": "Hydrogen's levels were 0.07 eV from measured ones on average in eight semiconductors; formation energies were 0.5 eV off for Schottky and Frenkel pairs, nearly all in halides, and a like calculation of neutral oxygen vacancies was 0.8 eV off."}, "notes": ["H₂ is taken as no richer than at 1000 K and 1 bar, and all else is at 0 K. Steam and hydrogen's other gaseous compounds are counted only as solids at 0 K, so in a crystal that hydrogen reduces easily the true formation energy is higher.", "Only its likeliest places were calculated, so a lower one may have been missed. Only the nearest neighbours are listed, so longer bonds may be left out.", "The remaining notes are on the crystal's structure and ground state.", "Without spin–orbit coupling, the gap in r²SCAN+rVV10 of a compound of Pb, Bi or Po can be far wider than the real one, as it is in PbTe and Bi₂Te₃.", "With spin–orbit coupling a gap in r²SCAN+rVV10 is usually too narrow, so it needn't be nearer the real one than the gap without."], "caution": "Some of these results are doubtful; see the notes after them.", "values": {"host_band_gap_eV": 0.68, "stable_charges": [1, 0], "transition_levels": [{"charges": "+1/0", "above_valence_band_eV": 0.67, "below_conduction_band_eV": 0.0, "kind": "shallow donor"}], "formation_energy_with_fermi_level_at_valence_band_top_eV": {"+1": 0.82, "0": 1.49, "-1": 2.53}, "formation_energy_with_fermi_level_in_mid_gap_eV": 1.16, "growth_for_these_energies": {"favours_the_defect": "most", "chemical_potentials_from_elements_at_0_K_eV": {"H": -0.71}, "in_equilibrium_with": ["H₂ gas at 1000 K and 1 bar"]}}, "structure": {"cell": {"a": 10.841, "b": 4.057, "c": 12.699, "beta": 112.94}, "sites": [["Bi", "4i", 0.087, 0, 0.3975], ["Bi", "4i", 0.2736, 0, 0.8331], ["As", "4i", 0.1152, 0, 0.0088], ["S", "4i", 0.3317, 0, 0.4211], ["S", "4i", 0.4737, 0, 0.7634]], "relaxed_in": "r²SCAN+rVV10", "starting_structure": "a calculated one, made by putting other elements into a structure from the Materials Project or the Crystallography Open Database and relaxing it with the learned potential PET-OMat"}, "ground_state": {"method": "r²SCAN+rVV10", "program": "our DFT code", "energy_above_hull_meV_per_atom": 15, "magnetic_order": "none"}, "notes_on_the_results": {"notes": ["Charges from +1 to −1 were calculated, in a supercell of 50 atoms whose images lie 10.8 Å apart. There, at one mean-value k-point, away from Γ, VASP relaxed 16 defect structures with PBEsol, and then, with r²SCAN+rVV10, the best at each charge that the defect held. A relaxation stops, often at its first step in the second functional, once it is predicted to gain under 4 meV more in the first or 8 meV in the second, and that gain is counted. One that runs out of steps may have up to 50 meV left. The size correction (after Kumagai and Oba) uses a static permittivity of 17 to 65 by axis, from our DFT code's perturbation theory with r²SCAN. That functional gives this crystal a direct gap of only 0.53 eV, so the permittivity is a rough one, from a coarse k-mesh that avoids the points of high symmetry.", "Aligned by the mean electrostatic potential, HSE06's valence-band top lies 0.13 eV below r²SCAN+rVV10's, and its conduction-band bottom 0.12 eV above r²SCAN+rVV10's, whose gap is 0.42 eV with the supercell's settings. Spin–orbit coupling is left out, and may narrow that gap by up to about 1 eV. Unless it is said below, a deep level stays put while those edges move, so its depth changes by that edge's shift.", "The level (+1/0) is shallow: no deeper state of its electron was found by a search that began in PBEsol, and a hydrogen-like model with a calculated band mass of 0.28 free-electron masses binds it by under 0.01 eV. No negative state was found to be stable in the gap (though the crossing (+1/−1) lies only 0.18 eV inside the conduction band).", "At a charge of +1, it has 1 S at 1.36 Å.", "At a charge of −1 it or the atoms near it can rearrange, but the best such structure that was found misses being stable by 0.36 eV where it comes nearest: it has 2 Bi at 1.85 to 2.21 Å."]}, "run_times": {"this_property": ["Our DFT code, r²SCAN single point, 2 runs (10 atoms): 8 s (36 k-points) and 12 s (180 k-points) on 4 vCPUs (Intel Xeon).", "Our DFT code, r²SCAN single point with band energies, 3 runs (10 atoms): from 14 s (100 k-points, bands at 4 k-points) to 22 s (108 k-points, bands at 39 k-points) on 4 vCPUs, summing to 58 s.", "Our DFT code, HSE06 single point with band energies (10 atoms, 100 k-points, bands at 5 k-points): 4.3 min on 16 vCPUs (AMD EPYC).", "Our DFT code, r²SCAN DFPT permittivity and Born charges with their ground state (10 atoms, 40 k-points): 2.0 min on 16 vCPUs (AMD EPYC).", "Our DFT code, r²SCAN DFPT Γ-point phonons with their ground state (10 atoms, 40 k-points): 7.0 min on 16 vCPUs (AMD EPYC).", "pydefect, finite-size charge corrections, 16 runs: 2 s each on 4 vCPUs (AMD EPYC), summing to 32 s.", "Its runs, timed or not, include those on the perfect crystal, and any on an element, but not those behind its hull of competing phases."]}}